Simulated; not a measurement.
{"formula": "C12H12CdI2N6", "space_group": "P-1", "property": "band gap under pressure", "method": {"name": "r²SCAN+rVV10, from cells of slightly less and more volume with the shape and atoms relaxed, at 0 K", "program": "dft", "known_error": "In our tests of r²SCAN on nine mostly stiff crystals without moments, the gap's dE/d ln V was on average 1.0 eV from the measured one and its dE/dP 7 meV per GPa, though a soft crystal's error per GPa can be many times that."}, "notes": ["Its molecules, chains or layers are only weakly bound to one another, so the modulus, and any slope per GPa, is rough.", "The slopes leave out spin–orbit coupling, which can change them.", "The remaining notes are on the crystal's structure and ground state.", "The gap in r²SCAN+rVV10 is typically 20 to 30% too narrow, by our tests."], "values": {"gap_slope_with_pressure_meV_per_GPa": -237, "gap_slope_with_log_volume_eV": 3.17, "least_direct_gap_slope_with_log_volume_eV": 3.17, "hydrostatic_bulk_modulus_GPa": 13.4}, "structure": {"cell": {"a": 4.063, "b": 7.872, "c": 12.34, "alpha": 91.58, "beta": 92.91, "gamma": 97.23}, "sites": [["Cd", "1a", 0, 0, 0], ["C", "2i", 0.0138, 0.6558, 0.8379], ["C", "2i", 0.0005, 0.4434, 0.2575], ["C", "2i", 0.1505, 0.1233, 0.2587], ["C", "2i", 0.1795, 0.227, 0.3537], ["C", "2i", 0.26, 0.2675, 0.5587], ["C", "2i", 0.3009, 0.1655, 0.4582], ["N", "2i", 0.0562, 0.1828, 0.1637], ["N", "2i", 0.0963, 0.3862, 0.3529], ["N", "2i", 0.442, 0.0271, 0.4511], ["H", "2i", 0.0665, 0.4275, 0.7442], ["H", "2i", 0.0177, 0.3134, 0.5557], ["H", "2i", 0.0867, 0.6069, 0.9155], ["H", "2i", 0.2051, -0.0078, 0.2603], ["H", "2i", 0.2977, 0.1934, 0.6303], ["H", "2i", 0.4434, 0.3827, 0.5636], ["I", "2i", 0.5146, 0.2222, 0.9012]], "relaxed_in": "r²SCAN+rVV10", "starting_structure": "a measured one from the Crystallography Open Database"}, "ground_state": {"method": "r²SCAN+rVV10", "program": "dft", "energy_above_hull_meV_per_atom": 249, "band_gap_eV": 1.63, "band_gap_with_spin_orbit_eV": 1.55, "magnetic_order": "none"}, "notes_on_the_results": {"notes": ["With 2% less and more volume (steps of 0.02 in ln V), and the shape and atoms relaxed, the pressure changes by +0.29 and −0.25 GPa, which is a bulk modulus of 13.4 GPa. Each 1% of volume changes a by 0.34%, b by 0.30% and c by 0.35%, and the angles too.", "The r²SCAN+rVV10 gap changes by −66 meV when squeezed and by +61 meV when stretched, so dE/d ln V is 3.17 eV and dE/dP is −236.9 meV per GPa.", "The gap stays direct, so the least direct gap has nearly the same slope."]}, "run_times": {"this_property": ["r²SCAN+rVV10 relaxation in a fixed cell, 11 runs (33 atoms, 112 k-points): from 20 s (1 step) to 75 s (10 steps) on 16 vCPUs (AMD EPYC), summing to 8.8 min.", "r²SCAN+rVV10 single point with band energies, 3 runs (33 atoms): from 11 s (24 k-points, bands at 44 k-points) to 12 s (30 k-points, bands at 48 k-points) on 16 vCPUs (AMD EPYC), summing to 34 s.", "Together these used 2.5 vCPU-hours."]}}